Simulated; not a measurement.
{"formula": "HfRhZnAl", "space_group": "F-43m", "property": "optical response and colour of a metal", "method": {"name": "r²SCAN", "program": "dft", "known_error": "In our tests on 21 metals, its reflectance near 633 nm missed the measured one by 4 percentage points in the median, but by 19 to 28 in copper, TiN and AuAl₂, and in an earlier test by 38 in VN."}, "notes": ["The spectrum is that of independent particles, without local fields or spin–orbit coupling. The free electrons' damping isn't calculated, but taken as 0.1 eV. The transitions between bands are smeared by 0.1 eV, and their lifetimes, which would smooth peaks and dips, are left out.", "A reflectance is a flat surface's at normal incidence, and the colour is that of its mirror reflection in daylight. They and ε are means over polarisations. The film is free-standing and has that mean ε, and the sunlight is AM1.5G. The sphere is far smaller than the wavelength, and a value for a range is a mean over photon energy. The dip is the lowest clear local minimum from 390 to 750 nm, and its place is only rough.", "The lowest plasmon is taken as the first energy at which ε₁ rises through zero with an ε₂ under 2, or under 5 if that zero is sharp. The strongest peak of energy loss can lie far higher. Over 8 eV ε₁ often grazes zero, so the plasmon can be many eV wide, and another zero could have counted. Its energy hasn't been tested against measurement."], "values": {"unscreened_plasma_energy_of_free_electrons_eV": 1.92, "lowest_plasmon_eV": 15.41, "interband_onset_eV": 0.92, "reflectance_percent": {"450 nm": 45, "550 nm": 41, "633 nm": 49, "650 nm": 53}, "permittivity_at_633_nm": {"ε1": -0.41, "ε2": 15}, "dip_in_reflectance": {"wavelength_nm": 540, "reflectance_percent": 41}, "interband_ε2": {"0.5 eV": 0.12, "0.75 eV": 0.04, "1 eV": 6.4, "1.25 eV": 55, "1.5 eV": 52, "2 eV": 14, "3 eV": 19, "5 eV": 17}, "plasmonic_quality_−ε1/ε2_at_633_nm": 0.03, "colour_CIELAB": {"L*": 71, "a*": 6, "b*": -3, "C*": 7}, "sunlight_absorbed_by_an_opaque_piece_percent": 46, "daylight_through_a_10_nm_film_percent": 32, "absorption_of_a_small_sphere_in_water_um2_per_um3": {"400 to 700 nm": 12, "700 to 1350 nm": 2.4}, "mean_interband_ε2_from_800_to_2500_nm": 24}, "structure": {"cell": {"a": 6.292}, "sites": [["Hf", "4a", 0, 0, 0], ["Rh", "4c", 0.25, 0.25, 0.25], ["Zn", "4d", 0.75, 0.75, 0.75], ["Al", "4b", 0.5, 0.5, 0.5]], "relaxed_in": "r²SCAN", "starting_structure": "a calculated one from the Alexandria database"}, "ground_state": {"method": "r²SCAN", "program": "dft", "energy_above_hull_meV_per_atom": 79, "magnetic_order": "none"}, "notes_on_the_results": {"notes": ["The mean ε₁ first rises through zero at 0.33 eV, but with an ε₂ of 9.7 that is too damped to count as a plasmon. The lowest zero that is sharp, or has little loss, is the plasmon at 15.41 eV.", "Up to 8 eV, the mean ε₂ of the transitions between bands has local peaks of 68 at 1.4 eV, 19 at 2.9 eV, 23 at 3.9 eV and 17 at 5.1 eV. It first reaches 1 at 0.92 eV. A clear window, in which it stays under 1 just above the plasmon, is looked for only where the plasmon lies under 5 eV.", "Between 0.5 and 5 eV, a small sphere of it in water absorbs with its most prominent peak at 4.36 eV, where its cross-section for each volume is 35 μm² per μm³ and ε is −0.19 + 13i. The sphere's plasmon needs ε₁ near −3.5 and a small ε₂."]}, "run_times": {"this_property": ["r²SCAN single point with independent-particle optics (4 atoms, 1,024 k-points, 60 bands, k·p interpolation between the k-points): 40 s on 4 vCPUs (Intel Xeon)."]}}